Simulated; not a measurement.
{"formula": "CsV3O8", "space_group": "P2_1/m", "property": "band gap", "method": {"name": "HSE06, without phonons or spin–orbit coupling, but for the values that name the coupling", "program": "dft", "known_error": "In our tests on 25 oxides of early transition metals to which it gave 2 to 4 eV, HSE06 missed the measured gap, mostly an edge of absorption, by 0.4 eV on average, and was usually too wide."}, "notes": ["Coordinates of k are in the reciprocal axes of the conventional cell."], "caution": "The crystal's structure or ground state is in some doubt; see the notes after the results.", "structure": {"cell": {"a": 5.033, "b": 8.519, "c": 8.298, "beta": 96.35}, "sites": [["Cs", "2e", 0.0645, 0.25, 0.4463], ["V", "2e", 0.0816, 0.25, 0.9371], ["V", "4f", 0.4331, 0.5566, 0.1719], ["O", "2e", 0.4288, 0.25, 0.7631], ["O", "2e", 0.8938, 0.25, 0.0784], ["O", "4f", 0.1079, 0.6024, 0.2084], ["O", "4f", 0.3223, 0.0892, 0.9967], ["O", "4f", 0.4454, 0.5562, 0.685]], "relaxed_in": "r²SCAN", "starting_structure": "a calculated one from the Materials Project"}, "values": {"band_gap_eV": 3.45, "gap_type": "indirect", "valence_top_at": "Γ", "conduction_bottom_at": "zone-boundary point k = (0.5, 0, 0)", "least_direct_gap_eV": 3.57, "least_direct_gap_at": "zone-boundary point k = (0.5, 0, −0.5)", "band_gap_with_spin_orbit_eV": 3.45}, "ground_state": {"method": "r²SCAN", "program": "dft", "energy_above_hull_meV_per_atom": 0, "band_gap_eV": 2.3, "magnetic_order": "none"}, "notes_on_the_results": {"notes": ["Spin–orbit coupling doesn't change the gap in r²SCAN on this structure, and so is taken not to change HSE06's.", "The remaining notes are on the crystal's structure and ground state.", "Learned potentials relaxed some other structures of this formula and put them higher, and DFT didn't calculate them, so one may still be lower."]}, "run_times": {"this_property": ["HSE06 single point with band energies (24 atoms, 36 k-points, bands at 7 k-points): 55 s on 16 vCPUs (AMD EPYC).", "r²SCAN+SOC single point with band energies (24 atoms, 36 k-points, with a search for the band edges over many further k-points): 26 s on 16 vCPUs (AMD EPYC).", "Together these used 22 vCPU-minutes.", "Of these, the runs added for a study of the band edges with spin–orbit coupling (methods run: r²SCAN+SOC) used 6.9 vCPU-minutes.", "A calculation may also rest on runs that weren't added for it."]}}